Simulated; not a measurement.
{"formula": "NbV2Ga2", "space_group": "P4/mbm", "property": "electric field gradients and quadrupole couplings", "method": {"name": "r²SCAN", "program": "dft", "known_error": "In our tests on 74 crystals, none a known magnet or with a U, 83 quadrupole couplings lay typically 10% from the measured ones, but small ones can be far off, and in four salts with nearly degenerate d orbitals Fe's Mössbauer splittings were mostly 1.6 to 3 times too large."}, "notes": ["The gradients are for atoms at rest. Vzz is the tensor's principal value of largest size. A coupling is the size of eQVzz/h, for the isotope's tabulated quadrupole moment Q (Stone, IAEA, INDC(NDS)-0833, 2021).", "The gradients are those of the magnetic state, whose order, uneven filling of the orbitals or slight distortion can give a site a gradient or an asymmetry that the structure's symmetry forbids. Where it makes a site's atoms differ, the largest is given. An NQR line leaves out the hyperfine field of that order, which would split it."], "caution": "Some of these results are doubtful; see the notes after them.", "structure": {"cell": {"a": 6.827, "c": 3.228}, "sites": [["Nb", "2a", 0, 0, 0], ["V", "4h", 0.1749, 0.6749, 0.5], ["Ga", "4g", 0.3736, 0.8736, 0]], "relaxed_in": "r²SCAN", "starting_structure": "a calculated one from the Alexandria database"}, "values": {"sites": {"Nb": {"Vzz_1e21_V_per_m2": 1.69, "asymmetry": 0.52, "isotope": "93Nb", "quadrupole_coupling_size_MHz": 13.0, "highest_NQR_line_MHz": 2.13}, "V": {"Vzz_1e21_V_per_m2": -2.15, "asymmetry": 0.91, "isotope": "51V", "quadrupole_coupling_size_MHz": 2.7, "highest_NQR_line_MHz": 0.528}, "Ga": {"Vzz_1e21_V_per_m2": 4.58, "asymmetry": 0.93, "Vzz_axis": "along c", "isotope": "69Ga", "quadrupole_coupling_size_MHz": 18.9, "highest_NQR_line_MHz": 10.8}}}, "ground_state": {"method": "r²SCAN", "program": "dft", "energy_above_hull_meV_per_atom": 98, "magnetic_order": "antiferromagnetic"}, "notes_on_the_results": {"notes": ["By Löwdin's projections, Ga's p orbital along the axis of Vzz holds 0.82 electrons, and the two across it 0.89 each on average. These counts move charge from anions to cations, so they compare only between sites with like neighbours, and to about 0.03 electron. In our tests an imbalance of under 0.2 electron followed the gradient poorly.", "At Nb and V, a coarser mesh of k-points may change the gradient by up to a quarter, or by 0.04 × 10²¹ V/m² where it is small.", "Where the asymmetry is near 1, Vzz's sign and axis say little.", "The remaining notes are on the crystal's structure and ground state.", "Only some starts reach its moments, and DFT often gives such a metal moments that the real one lacks, so this one's may not be real.", "In its magnetic order, a distortion strains the crystal by up to 0.7% and shifts atoms by up to 0.06 Å, which is averaged out in the structure that is given."]}, "run_times": {"this_property": ["r²SCAN single point with electric field gradients, 2 runs (10 atoms, spin-polarised): 5.4 min (1,260 k-points) and 8.0 min (2,592 k-points) on 16 vCPUs (Intel Xeon).", "r²SCAN single point (10 atoms, 550 k-points, spin-polarised): 2.7 min on 16 vCPUs (Intel Xeon).", "Together these used 4.3 vCPU-hours."]}}